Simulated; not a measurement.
{"formula": "SiO2", "space_group": "C222_1", "property": "point defect", "of": {"defect": "Al on Si's site"}, "method": {"name": "DD-RSH-CAM supercell at one k-point, with the atoms held where r²SCAN left them after a search in PBEsol, and corrected for its size", "program": "VASP 6.6.1, with our DFT code for the band gap and the permittivities, and pydefect 0.10.1 for the correction", "known_error": "Four deep acceptors' levels were 0.4 to 1.2 eV deeper than measured."}, "notes": ["Only the nearest neighbours are listed, so longer bonds may be left out.", "In our tests on nine oxides of Zn, Cd or main-group metals, DD-RSH-CAM's gap was always wider than the measured one, by 0.7 eV on average. So this gap may be too wide, and levels may lie nearer one edge or both than is given.", "The remaining notes are on the crystal's structure and ground state.", "The gap in r²SCAN is typically 20 to 30% too narrow, by our tests."], "caution": "Some of these results are doubtful; see the notes after them.", "values": {"host_band_gap_eV": 11.02, "stable_charges": [0, -1], "further_charges_may_be_stable": true, "transition_levels": [{"charges": "0/-1", "above_valence_band_eV": 3.98, "below_conduction_band_eV": 7.04}]}, "structure": {"cell": {"a": 4.933, "b": 8.82, "c": 8.209}, "sites": [["Si", "8c", 0.0906, 0.1639, 0.4372], ["O", "4a", 0.809, 0, 0], ["O", "4b", 0, 0.1542, 0.25], ["O", "8c", 0.161, 0.2181, 0.9515]], "relaxed_in": "r²SCAN", "starting_structure": "a calculated one from the Materials Project"}, "ground_state": {"method": "r²SCAN", "program": "our DFT code", "energy_above_hull_meV_per_atom": 9, "magnetic_order": "none"}, "notes_on_the_results": {"notes": ["Charges from +1 to −1 were calculated, in a supercell of 48 atoms whose images lie 9.6 Å apart. There, at one mean-value k-point, away from Γ, VASP relaxed ten defect structures with PBEsol, and then, with r²SCAN, the best at each charge that the defect held. A relaxation stops, often at its first step in the second functional, once it is predicted to gain under 4 meV more in the first or 8 meV in the second, and that gain is counted. One that runs out of steps may have up to 50 meV left. The size correction (after Kumagai and Oba) uses a static permittivity of 3.8 to 3.9 by axis. Of two sites it is on the one that is lowest at a charge of −1, by 0.05 eV in PBEsol. Its other charges were started only there, and on another site its levels may differ.", "VASP then ran DD-RSH-CAM on three of the defect's structures and on the perfect cell, with the atoms held. Those are the states that were stable in r²SCAN or might become so, and the hybrid hasn't tested any other charge. The valence-band top is the perfect cell's highest level, moved by r²SCAN's step from its k-point to the true top, and the gap of 11.0 eV is DD-RSH-CAM's by our DFT code. DD-RSH-CAM's share of exact exchange falls from 100% at short range to 46% at long range, which is the inverse of the crystal's electronic permittivity, and is half way between at 0.4 Å.", "As the Fermi level rises through the gap, the defect's charge goes from 0 to −1. (0/−1) lies 3.98 eV above the valence-band top and 7.04 eV below the conduction-band bottom. No positive state was found to be stable in the gap (but no starting structure put a second hole into the first one's distortion).", "Counting from the valence-band top, the study from r²SCAN's energies, in HSE06's gap of 7.5 eV, has (0/−1) at 2.74 eV. That puts (0/−1) 4.75 eV below HSE06's conduction-band bottom. That study's energy at a charge of 0 isn't plain r²SCAN's, whose self-interaction tends to spread a carrier. The trapped hole's energy is taken from its orbital, as calculated in the same structure without that carrier.", "At a charge of −1, it has 4 O at 1.73 Å, where Si had 4 O at 1.61 Å. At a charge of 0, with one unpaired electron and 88% of the atoms' spin on one O, it has 4 O at 1.69 to 1.85 Å, where Si had 4 O at 1.61 Å.", "At a charge of 0, DD-RSH-CAM leaves a force of 1.4 eV/Å, net of any in the perfect cell, on an atom, so that state might gain up to some tenths of an eV by relaxing. With self-interaction taken out, the study in r²SCAN traps a hole 2.74 eV from the valence-band top, at a charge of 0. Methods can differ by half an eV or more on such a carrier, even on one structure.", "At a charge of +1 at least one starting structure didn't settle, or rearranged the whole cell, and is left out.", "The remaining notes are on the crystal's structure and ground state.", "The crystal's relaxation began in space group P2_1 with 12 atoms in the primitive cell, and ended within 0.03 Å of the higher symmetry of space group C222_1.", "The crystal lies 9 meV per atom above another structure of this formula, a measured one (COD 9005017) in space group P3_221."]}, "run_times": {"this_property": ["Our DFT code, r²SCAN DFPT permittivity and Born charges with their ground state (12 atoms, 48 k-points, further k-points of its own for the field's response): 11 s on 16 vCPUs (AMD EPYC).", "Our DFT code, RPA@r²SCAN dielectric matrix at one q-point with its ground state (12 atoms, 3 k-points, 745 empty bands, 150 eV screening cutoff): 15 s on 16 vCPUs (Intel Xeon).", "Our DFT code, DD-RSH-CAM single point (12 atoms, 32 k-points): 87 s on 16 vCPUs (Intel Xeon).", "Our DFT code, DD-RSH-CAM's screened stand-in single point with band energies (12 atoms, 32 k-points, bands at 1 k-point): 24 s on 16 vCPUs (AMD EPYC).", "Our DFT code, r²SCAN single point, 2 runs (12 atoms): 14 s (48 k-points) and 34 s (256 k-points) on 4 vCPUs (AMD EPYC).", "Our DFT code, HSE06 single point with band energies (12 atoms, 32 k-points, bands at 1 k-point): 30 s on 16 vCPUs (AMD EPYC).", "Our DFT code, r²SCAN single point with band energies (12 atoms, 108 k-points, bands at 4 k-points): 21 s on 4 vCPUs (AMD EPYC).", "Our DFT code, r²SCAN DFPT Γ-point phonons, permittivity and Born charges with their ground state (12 atoms, 48 k-points, further k-points of its own for the field's response): 19 s on 16 vCPUs (AMD EPYC).", "pydefect, finite-size charge corrections, 20 runs: 2 to 3 s each on 4 vCPUs (AMD EPYC), summing to 45 s.", "Its runs, timed or not, include those on the perfect crystal, and the semilocal search for the defect's structures."]}}